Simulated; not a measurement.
{"formula": "YbSi3", "space_group": "I4/mmm", "property": "plasma frequency and Fermi velocity", "method": {"name": "r²SCAN", "program": "The DFT code and BoltzTraP2 26.3.1", "known_error": "In our tests on 28 metals, its plasma frequencies missed the measured ones by 13% in the median and were mostly too high, most of all in the magnets Fe and FeSn, at 1.7 and 2.6 times the measured."}, "notes": ["BoltzTraP2 interpolated the bands from 3349 irreducible k-points. The sums over the Fermi surface are at 300 K, without spin–orbit coupling. The plasma frequency is Drude's, unscreened. All electrons are taken to have one mean free path λ, which isn't calculated. Correlations that make electrons heavier are left out.", "The remaining notes are on the crystal's structure and ground state.", "r²SCAN binds trivalent Yb too weakly, by about 0.6 eV for each Yb atom beyond its usual error, and divalent YbCl₂ by 0.4, in our tests against measurement. It also puts Yb's filled 4f levels too high, which narrows the gap of a compound of divalent Yb or closes it."], "values": {"plasma_frequency_eV": 3.39, "rms_fermi_velocity_1e5_m_per_s": 3.61, "resistivity_times_mean_free_path_1e-16_ohm_m2": 17.1, "lowest_plasma_frequency_eV": 3.24, "highest_plasma_frequency_eV": 3.46, "resistivity_times_mean_free_path_along_best_axis_1e-16_ohm_m2": 16.5, "resistivity_times_mean_free_path_along_worst_axis_1e-16_ohm_m2": 18.3}, "structure": {"cell": {"a": 7.143, "c": 10.67}, "sites": [["Yb", "4d", 0, 0.5, 0.25], ["Yb", "4e", 0, 0, 0.1708], ["Si", "8i", 0.3283, 0, 0], ["Si", "16m", 0.1863, 0.1863, 0.3864]], "relaxed_in": "r²SCAN", "starting_structure": "a measured one from the Crystallography Open Database"}, "ground_state": {"method": "r²SCAN", "program": "dft", "energy_above_hull_meV_per_atom": 111, "magnetic_order": "none"}, "notes_on_the_results": {"notes": ["The plasma frequency is 3.46 eV in the ab plane and 3.24 along c, with a root mean square of 3.39. On their own k-mesh, these sums have 0.57 states per eV and atom at the Fermi level.", "The resistivity times λ is 16.5 × 10⁻¹⁶ Ω m² in the ab plane and 18.3 along c, with a harmonic mean of 17.1.", "The remaining notes are on the crystal's structure and ground state.", "Spin–orbit coupling takes the ground state's density of states at the Fermi level from 0.56 to 0.67 per eV per atom."]}, "run_times": {"this_property": ["r²SCAN single point with band energies, 15 runs (16 atoms, 200 k-points): from 13 s (bands at 40 k-points) to 75 s (bands at 837 k-points) on 16 vCPUs (AMD EPYC), summing to 10 min.", "BoltzTraP2, band interpolation and Boltzmann transport, 5 runs (16 atoms, 9 bands): from 9 s (40 irreducible k-points) to 28 s (1,195 irreducible k-points) on 4 vCPUs (AMD EPYC), summing to 74 s.", "BoltzTraP2, band interpolation and Boltzmann transport (16 atoms, 9 bands, 3,349 irreducible k-points): 56 s on 32 vCPUs (Intel Xeon).", "Together these used 3.3 vCPU-hours."]}}